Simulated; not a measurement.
{"series": "Monolayers with Ir on the site of a cation beside H as an adatom", "what_changes": "the host", "about": "These values are gathered from the members' own records, and the series may have further members that aren't given here. A pair of members is compared in the methods that have both. The methods disagree on it if two put it in opposite orders, each by more than any stated margin, and it's otherwise too close to tell if one is within that margin. Signs are counted likewise. A percentage is null where the mean size is within the margin. Agreement between methods doesn't show that they're right.", "quantities": [{"quantity": "the neutral defect's formation energy, with every element from its own phase, in eV", "methods_and_checks": ["Plane-wave DFT, of single defects or pairs in free-standing monolayers, in cells of 72 to 252 sites at Γ, with no spin–orbit coupling. Each charge's lowest shape and spin was searched for, and charged cells are corrected to a lone defect. HSE06, r²SCAN+rVV10 and rev-vdW-DF2 are relaxed on their own lattices. The screened hybrid, whose exact exchange follows the sheet's screening, is a single point on HSE06's structure. X_Y is X on a site of Y, v a vacancy, ad an adatom and i an interstitial. The levels missed their lab check, by about 15% of the gap against 12 that were measured on substrates, and ordered those no better than chance. HSE06's type of doping was right in 24 of 26 cases. No formation energy was checked against a measurement."], "members": [{"member": "Ir_Pt–H_ad in PtSe₂", "note": "Its reservoir is a metal that HSE06 suits poorly. At the charge 0, r²SCAN+rVV10 has another shape or spin than HSE06, and rev-vdW-DF2 starts from that.", "HSE06": 0.65, "r²SCAN+rVV10": 0.85, "rev-vdW-DF2": 0.86}, {"member": "Ir_Pt–H_ad in PtS₂", "note": "Its reservoir is a metal that HSE06 suits poorly.", "HSE06": 0.05, "r²SCAN+rVV10": 0.28, "rev-vdW-DF2": 0.38}, {"member": "Ir_Pd–H_ad in PdSe₂", "note": "Its reservoir is a metal that HSE06 suits poorly.", "HSE06": 0.41, "r²SCAN+rVV10": 0.41, "rev-vdW-DF2": 0.54}], "agreement": {"margin": 0.1, "all methods": {"on_each_member's_sign": {"agree": 2, "disagree": 0, "too_close_to_tell": 1}, "on_each_pair's_order": {"agree": 3, "disagree": 0}}, "r²SCAN+rVV10 against HSE06": {"on_each_member's_sign": {"agree": 2, "disagree": 0, "too_close_to_tell": 1}, "on_each_pair's_order": {"agree": 3, "disagree": 0}, "mean_difference": 0.143, "mean_absolute_difference_as_percent_of_the_mean_size": 38.7, "mean_absolute_difference_in_changes_between_members_as_percent_of_their_mean_size": 38.3}, "rev-vdW-DF2 against HSE06": {"on_each_member's_sign": {"agree": 2, "disagree": 0, "too_close_to_tell": 1}, "on_each_pair's_order": {"agree": 3, "disagree": 0}, "mean_difference": 0.223, "mean_absolute_difference_as_percent_of_the_mean_size": 60.4, "mean_absolute_difference_in_changes_between_members_as_percent_of_their_mean_size": 33.3}}}, {"quantity": "the (+1/0) level, in eV above the middle of each method's own gap", "methods_and_checks": ["Plane-wave DFT, of single defects or pairs in free-standing monolayers, in cells of 72 to 252 sites at Γ, with no spin–orbit coupling. Each charge's lowest shape and spin was searched for, and charged cells are corrected to a lone defect. HSE06, r²SCAN+rVV10 and rev-vdW-DF2 are relaxed on their own lattices. The screened hybrid, whose exact exchange follows the sheet's screening, is a single point on HSE06's structure. X_Y is X on a site of Y, v a vacancy, ad an adatom and i an interstitial. The levels missed their lab check, by about 15% of the gap against 12 that were measured on substrates, and ordered those no better than chance. HSE06's type of doping was right in 24 of 26 cases. No formation energy was checked against a measurement."], "members": [{"member": "Ir_Pt–H_ad in PtSe₂", "note": "HSE06's gap is 1.98 eV. At the charge 0, r²SCAN+rVV10 has another shape or spin than HSE06, and rev-vdW-DF2 starts from that.", "HSE06": -1.17, "screened hybrid": -1.05, "r²SCAN+rVV10": -1.02, "rev-vdW-DF2": -0.97}, {"member": "Ir_Pt–H_ad in PtS₂", "note": "HSE06's gap is 2.69 eV.", "HSE06": -1.28, "screened hybrid": -1.17, "r²SCAN+rVV10": -1.08, "rev-vdW-DF2": -0.99}, {"member": "Ir_Pd–H_ad in PdSe₂", "note": "No such level was found in or near the gap."}], "agreement": {"margin": 0.1, "all methods": {"on_each_member's_sign": {"agree": 2, "disagree": 0}, "on_each_pair's_order": {"agree": 0, "disagree": 0, "too_close_to_tell": 1}}, "screened hybrid against HSE06": {"on_each_member's_sign": {"agree": 2, "disagree": 0}, "on_each_pair's_order": {"agree": 1, "disagree": 0}, "mean_difference": 0.115, "mean_absolute_difference_as_percent_of_the_mean_size": 9.4, "mean_absolute_difference_in_changes_between_members_as_percent_of_their_mean_size": 9.1}, "r²SCAN+rVV10 against HSE06": {"on_each_member's_sign": {"agree": 2, "disagree": 0}, "on_each_pair's_order": {"agree": 0, "disagree": 0, "too_close_to_tell": 1}, "mean_difference": 0.175, "mean_absolute_difference_as_percent_of_the_mean_size": 14.3, "mean_absolute_difference_in_changes_between_members_as_percent_of_their_mean_size": 45.5}, "rev-vdW-DF2 against HSE06": {"on_each_member's_sign": {"agree": 2, "disagree": 0}, "on_each_pair's_order": {"agree": 0, "disagree": 0, "too_close_to_tell": 1}, "mean_difference": 0.245, "mean_absolute_difference_as_percent_of_the_mean_size": 20.0, "mean_absolute_difference_in_changes_between_members_as_percent_of_their_mean_size": 81.8}}}, {"quantity": "the (0/-1) level, in eV above the middle of each method's own gap", "methods_and_checks": ["Plane-wave DFT, of single defects or pairs in free-standing monolayers, in cells of 72 to 252 sites at Γ, with no spin–orbit coupling. Each charge's lowest shape and spin was searched for, and charged cells are corrected to a lone defect. HSE06, r²SCAN+rVV10 and rev-vdW-DF2 are relaxed on their own lattices. The screened hybrid, whose exact exchange follows the sheet's screening, is a single point on HSE06's structure. X_Y is X on a site of Y, v a vacancy, ad an adatom and i an interstitial. The levels missed their lab check, by about 15% of the gap against 12 that were measured on substrates, and ordered those no better than chance. HSE06's type of doping was right in 24 of 26 cases. No formation energy was checked against a measurement."], "members": [{"member": "Ir_Pt–H_ad in PtSe₂", "note": "HSE06's gap is 1.98 eV. At the charge 0, r²SCAN+rVV10 has another shape or spin than HSE06, and rev-vdW-DF2 starts from that. At the charge -1, r²SCAN+rVV10 has another shape or spin than HSE06, and rev-vdW-DF2 starts from that.", "HSE06": 0.7, "screened hybrid": 0.69, "r²SCAN+rVV10": 0.69, "rev-vdW-DF2": 0.75}, {"member": "Ir_Pt–H_ad in PtS₂", "note": "HSE06's gap is 2.69 eV.", "HSE06": 1.06, "screened hybrid": 1.0, "r²SCAN+rVV10": 1.0, "rev-vdW-DF2": 1.01}, {"member": "Ir_Pd–H_ad in PdSe₂", "note": "No such level was found in or near the gap."}], "agreement": {"margin": 0.1, "all methods": {"on_each_member's_sign": {"agree": 2, "disagree": 0}, "on_each_pair's_order": {"agree": 1, "disagree": 0}}, "screened hybrid against HSE06": {"on_each_member's_sign": {"agree": 2, "disagree": 0}, "on_each_pair's_order": {"agree": 1, "disagree": 0}, "mean_difference": -0.035, "mean_absolute_difference_as_percent_of_the_mean_size": 4.0, "mean_absolute_difference_in_changes_between_members_as_percent_of_their_mean_size": 13.9}, "r²SCAN+rVV10 against HSE06": {"on_each_member's_sign": {"agree": 2, "disagree": 0}, "on_each_pair's_order": {"agree": 1, "disagree": 0}, "mean_difference": -0.035, "mean_absolute_difference_as_percent_of_the_mean_size": 4.0, "mean_absolute_difference_in_changes_between_members_as_percent_of_their_mean_size": 13.9}, "rev-vdW-DF2 against HSE06": {"on_each_member's_sign": {"agree": 2, "disagree": 0}, "on_each_pair's_order": {"agree": 1, "disagree": 0}, "mean_difference": 0.0, "mean_absolute_difference_as_percent_of_the_mean_size": 5.7, "mean_absolute_difference_in_changes_between_members_as_percent_of_their_mean_size": 27.8}}}]}